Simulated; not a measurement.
{"formula": "Ta4Cr3Mn", "space_group": "P4/mmm", "property": "plasma frequency and Fermi velocity", "method": {"name": "r²SCAN", "program": "The DFT code and BoltzTraP2 26.3.1", "known_error": "In our tests on 28 metals, its plasma frequencies missed the measured ones by 13% in the median and were mostly too high, most of all in the magnets Fe and FeSn, at 1.7 and 2.6 times the measured."}, "notes": ["BoltzTraP2 interpolated the bands from 1518 irreducible k-points. The sums over the Fermi surface are at 300 K, without spin–orbit coupling. The plasma frequency is Drude's, unscreened. All electrons are taken to have one mean free path λ, which isn't calculated. Correlations that make electrons heavier are left out.", "These are the figures of the magnetic order that is given, and can change much with that order.", "The remaining notes are on the crystal's structure and ground state.", "r²SCAN puts the magnetic metals Cr, Fe and Co too low in energy beside many of their compounds, so one that has been made can seem unstable, most of all where that element is among its competing phases.", "r²SCAN can give a metal moments that are too large, or that the real one lacks, and can choose the wrong order."], "caution": "The crystal's structure or ground state is in some doubt; see the notes after the results.", "values": {"plasma_frequency_eV": 4.93, "rms_fermi_velocity_1e5_m_per_s": 4.57, "resistivity_times_mean_free_path_1e-16_ohm_m2": 10.0, "lowest_plasma_frequency_eV": 3.68, "highest_plasma_frequency_eV": 5.44, "resistivity_times_mean_free_path_along_best_axis_1e-16_ohm_m2": 7.96, "resistivity_times_mean_free_path_along_worst_axis_1e-16_ohm_m2": 20.7}, "structure": {"cell": {"a": 3.079, "c": 12.365}, "sites": [["Ta", "2g", 0, 0, 0.1263], ["Ta", "2g", 0, 0, 0.3776], ["Cr", "1c", 0.5, 0.5, 0], ["Cr", "2h", 0.5, 0.5, 0.2511], ["Mn", "1d", 0.5, 0.5, 0.5]], "relaxed_in": "r²SCAN", "starting_structure": "a calculated one from the Alexandria database"}, "ground_state": {"method": "r²SCAN", "program": "dft", "energy_above_hull_meV_per_atom": 64, "magnetic_order": "antiferromagnetic", "kind_of_order_is_decided_in_this_method": false}, "notes_on_the_results": {"notes": ["The plasma frequency is 5.44 eV in the ab plane and 3.68 along c, with a root mean square of 4.93. On their own k-mesh, these sums have 0.65 states per eV and atom at the Fermi level.", "The resistivity times λ is 7.96 × 10⁻¹⁶ Ω m² in the ab plane and 20.7 along c, with a harmonic mean of 10.0.", "The remaining notes are on the crystal's structure and ground state.", "The magnetic order is undecided, since the lowest states are too close to rank with confidence."]}, "run_times": {"this_property": ["r²SCAN single point with band energies, 13 runs (16 atoms, 392 k-points, spin-polarised): from 29 s (bands at 55 k-points) to 3.5 min (bands at 320 k-points) on 16 vCPUs, summing to 16 min.", "BoltzTraP2, band interpolation and Boltzmann transport, 5 runs (16 atoms, 24 bands): from 8 s (55 irreducible k-points) to 31 s (1,518 irreducible k-points) on 4 vCPUs (AMD EPYC), summing to 70 s.", "Together these used 4.3 vCPU-hours."]}}